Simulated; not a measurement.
{"formula": "Na2CaSbH", "space_group": "P4/mmm", "property": "refractive index and optical absorption", "method": {"name": "r²SCAN by independent particles, moved to HSE06's gap, without excitons, local fields, phonons or spin–orbit coupling", "program": "dft", "known_error": "In our tests on 54 crystals with direct gaps over 1.2 eV, it missed the refractive index measured below the gap by 3% on average, while Abbe numbers were about a quarter too high, and absorption near the edge was often only half the measured."}, "notes": ["If p, d or f levels of Sb form a band edge, spin–orbit coupling mixes them, which can shrink the spread between polarisations.", "The onsets share the error of HSE06's gap. In our tests on 150 semiconductors to which it gave 1 to 4 eV, HSE06 missed the measured gap by 0.3 eV on average, and was up to about 1 eV too narrow in ionic ones.", "The remaining notes are on the crystal's structure and ground state.", "With spin–orbit coupling a gap in r²SCAN is usually too narrow, so it needn't be nearer the real one than the gap without."], "caution": "Some of these results are doubtful; see the notes after them.", "structure": {"cell": {"a": 4.638, "c": 5.025}, "sites": [["Na", "2e", 0, 0.5, 0.5], ["Ca", "1a", 0, 0, 0], ["Sb", "1c", 0.5, 0.5, 0], ["H", "1b", 0, 0, 0.5]], "relaxed_in": "r²SCAN", "starting_structure": "a calculated one from the Alexandria database"}, "values": {"refractive_index_at_long_wavelengths": 2.63, "electronic_permittivity": 6.94, "refractive_index_at_589_nm": 3.44, "refractive_index_at_589_nm_by_polarisation": {"across c": 3.73, "along c": 2.74}, "birefringence_at_long_wavelengths": 0.271, "birefringence_at_589_nm": 0.993, "abbe_number": null, "onset_of_direct_absorption_at_1_per_μm_eV": 2.13, "onset_above_band_gap_eV": 1.05, "onset_of_direct_absorption_at_10_per_μm_eV": 2.18, "direct_absorption_at_589_nm_per_μm": 0, "efficiency_of_an_ideal_solar_cell_0.5_μm_thick_by_direct_absorption_percent": 8.3}, "ground_state": {"method": "r²SCAN", "program": "dft", "energy_above_hull_meV_per_atom": 20, "magnetic_order": "none"}, "notes_on_the_results": {"notes": ["Every transition is moved up by 0.34 eV, which makes the least direct gap 2.13 eV, as in HSE06. The band gap in HSE06 is 1.08 eV, and without phonons nothing is absorbed between the two.", "The transition across r²SCAN's least direct gap, at Z, is allowed: its Kane energy 2|p|²/m is 4.70 eV, as a mean over polarisations (7.0 across c and 0.00 along c). That is summed over the 2 transitions within about 0.03 eV of the lowest.", "Some polarisation reaches 1 per μm at 2.13 eV, and at 2.91 eV all of them do, a spread of 0.78 eV. By axis, it is first reached at 2.13 eV across c and 2.91 eV along c.", "Up to 9 eV, the mean ε₂, smoothed by 0.1 eV, has a peak of 12 at 4.2 eV.", "The mean index rises by 0.1700 from 656 to 486 nm, for an Abbe number of 14.5, which doesn't count, since the crystal absorbs at or near those wavelengths.", "Sunlight (AM1.5G) offers 44.6 mA/cm² above the band gap of 1.08 eV, of which a film 500 nm thick on a mirror, with no reflection at its front, absorbs 11.9 by direct transitions. With only the radiative loss of a perfect absorber with that gap, a film's efficiency would be 8.3%. With so indirect a gap a real film also absorbs with a phonon's help, as silicon does, and could be far more efficient.", "Spin–orbit coupling, which is left out, narrows the least direct gap by 0.20 eV, and may move the onsets by as much. The absorption at 589 nm could then be much stronger.", "The remaining notes are on the crystal's structure and ground state.", "Without spin–orbit coupling, a narrow gap in r²SCAN of a compound of Sb, Te, Hg or Tl can be too wide as well as too narrow."]}, "run_times": {"this_property": ["HSE06 single point with band energies (5 atoms, 128 k-points, bands at 1 k-point): 10 s on 16 vCPUs (Intel Xeon).", "r²SCAN single point with independent-particle optics (5 atoms, 150 k-points, 75-point k-mesh for the optics, 49 bands, k·p interpolation between the k-points): 23 s on 4 vCPUs (Intel Xeon).", "r²SCAN single point with independent-particle optics (5 atoms, 150 k-points, 1 k-point for the optics, 14 empty bands): 7 s on 4 vCPUs (Intel Xeon).", "Together these used 4.7 vCPU-minutes."]}}